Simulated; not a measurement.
{"formula": "HfMn6Ga2Sn4", "space_group": "P6/mmm", "property": "relaxed structure and formation energy", "method": {"name": "r²SCAN", "program": "dft", "known_error": "On magnetic metals in our tests, it missed measured formation enthalpies by 0.08 eV per atom and volumes by 2% on average. Its competing phases and elements may have used any of our builds. Put on one zero, their energies agreed within 0.13 meV per atom in nine of ten, but about one magnetic run in fifty ended in another state."}, "notes": ["A learned potential took the relaxation's first steps, and DFT finished it. No distortion of lower symmetry was looked for, except any that an order of spins or orbitals brings, so the crystal may be unstable against one.", "The values with spin–orbit coupling rest on a further run, with no atom moved and the spins started along c. All the others leave it out.", "The hull is built from a list of measured and predicted phases of these elements, in the same method. Most of those were relaxed by a learned potential and then loosely by DFT, which in a few left the potential's cell as it was.", "In our tests the cohesive energies of 22 transition metals missed by 0.4 eV per atom on average, and a compound carries its elements' errors in proportion.", "The states at the Fermi level are averaged over about 0.1 eV.", "A label such as Sn1 counts that element's sites, in the structure's order.", "Our list of phases has no other structure of this formula, so none was compared.", "r²SCAN puts grey tin, the reference for Sn, about 0.1 eV per atom too far below white tin, the metal (against the real difference in Mehl et al., arXiv:2010.07168). So a metal's formation energy can be about 0.1 eV too high for each Sn atom, as our fit to measured intermetallics also finds, with a wide scatter. That changes its energy above the hull only where elemental Sn is a competing phase.", "r²SCAN can give a metal moments that are too large, or that the real one lacks, and can choose the wrong order.", "r²SCAN's large moments on Mn made several metals' volumes over 5% too large in our tests."], "structure": {"cell": {"a": 5.502, "c": 8.827}, "sites": [["Hf", "1a", 0, 0, 0], ["Mn", "6i", 0.5, 0, 0.2292], ["Ga", "2c", "1/3", "2/3", 0], ["Sn", "2d", "1/3", "2/3", 0.5], ["Sn", "2e", 0, 0, 0.3304]], "relaxed_in": "r²SCAN", "before_relaxation": {"source": "a calculated one, made by putting other elements into a structure from the Materials Project or the Crystallography Open Database and relaxing it with the learned potential PET-OMat", "space_group": "P6/mmm", "cell": {"a": 5.285, "c": 8.715}, "sites": [["Hf", "1a", 0, 0, 0], ["Mn", "6i", 0.5, 0, 0.2336], ["Ga", "2c", "1/3", "2/3", 0], ["Sn", "2d", "1/3", "2/3", 0.5], ["Sn", "2e", 0, 0, 0.3298]]}}, "values": {"formation_energy_eV_per_atom": -0.153, "energy_above_hull_meV_per_atom": 20, "cohesive_energy_eV_per_atom": 3.57, "band_gap_eV": 0.0, "states_at_fermi_level_per_eV_per_atom": 0.49, "unenhanced_sommerfeld_coefficient_mJ_per_K2_per_mol_of_atoms": 1.16, "density_g_per_cm3": 8.05, "volume_Å3_per_atom": 17.8, "magnetic_order": "ferromagnetic", "kind_of_order_is_decided_in_this_method": true, "net_moment_μB_per_formula_unit": 20.46, "formation_energy_with_spin_orbit_eV_per_atom": -0.151, "band_gap_with_spin_orbit_eV": 0.0, "states_at_fermi_level_with_spin_orbit_per_eV_per_atom": 0.51, "dimensions_of_bonding": 3, "is_polar": false, "nearest_neighbours_Å": {"Mn–Ga": 2.57, "Mn–Sn": 2.87, "Hf–Sn": 2.92}, "neighbours": {"Hf": "2 Sn at 2.92 Å, 6 Ga at 3.18 Å and 12 Mn at 3.41 Å", "Mn": "2 Ga at 2.57 Å, 4 Mn at 2.75 Å, 4 Sn (2 at 2.87 and 2 at 2.89 Å) and 2 Hf at 3.41 Å [distorted icosahedron]", "Ga": "6 Mn at 2.57 Å, 3 Ga at 3.18 Å and 3 Hf at 3.18 Å", "Sn1": "6 Mn at 2.87 Å and 9 Sn (3 at 3.18 and 6 at 3.51 Å)", "Sn2": "6 Mn at 2.89 Å, 1 Hf at 2.92 Å and 7 Sn (1 at 2.99 and 6 at 3.51 Å)"}, "lowest_mixture_of_other_formulas": [{"formula": "Mn3Ga", "space_group": "I4/mmm", "share_of_atoms": 0.554, "formation_energy_eV_per_atom": -0.172, "structure_is_from": "the Materials Project"}, {"formula": "Sn", "share_of_atoms": 0.231}, {"formula": "Hf5GaSn3", "space_group": "P6_3/mcm", "share_of_atoms": 0.139, "formation_energy_eV_per_atom": -0.531, "structure_is_from": "the Materials Project"}, {"formula": "Mn3Sn2", "space_group": "Pnma", "share_of_atoms": 0.077, "formation_energy_eV_per_atom": -0.062, "structure_is_from": "the Materials Project"}], "energy_above_that_mixture_meV_per_atom": 20}, "notes_on_the_results": {"notes": ["The formation energy is relative to hcp Hf, antiferromagnetic δ-Mn (lower in r²SCAN than its usual form), α-Ga and grey Sn."]}, "run_times": {"relaxation_and_ground_state": ["The learned potential PET-OMat, first guess at the structure, which DFT may not use (13 atoms): 11 s on 4 vCPUs (Intel Xeon).", "r²SCAN single point, 2 runs (13 atoms, spin-polarised): 52 s (75 k-points) and 53 s (245 k-points, light settings) on 4 vCPUs.", "r²SCAN relaxation (13 atoms, 245 k-points, spin-polarised, 9 steps): 97 s on 4 vCPUs (Intel Xeon 6975P-C).", "r²SCAN relaxation, 2 runs (26 atoms, spin-polarised): 54 s (243 k-points, 5 steps) and 5.0 min (90 k-points, 8 steps) on 16 vCPUs (AMD EPYC).", "r²SCAN single point, 10 runs (spin-polarised, light settings): from 20 s (13 atoms, 245 k-points) to 90 s (26 atoms, 120 k-points) on 4 vCPUs, summing to 7.2 min.", "r²SCAN single point, 3 runs (26 atoms, spin-polarised): from 4 s (243 k-points) to 6 s (192 k-points) on one H100 GPU, summing to 15 s.", "r²SCAN single point, 2 runs (spin-polarised): 18 s (13 atoms, 486 k-points) and 47 s (26 atoms, 144 k-points, light settings) on 16 vCPUs.", "r²SCAN single point with band energies (13 atoms, 486 k-points, bands at 95 k-points, spin-polarised): 16 s on 16 vCPUs (AMD EPYC).", "r²SCAN single point with density of states (13 atoms, 108 k-points, 864-point k-mesh for the density of states, spin-polarised): 42 s on 4 vCPUs (AMD EPYC).", "r²SCAN+SOC single point with density of states (13 atoms, 108 k-points, 864-point k-mesh for the density of states): 58 s on 16 vCPUs (Intel Xeon).", "Together these used 3.0 vCPU-hours and 15 s of an H100."]}}